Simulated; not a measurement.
{"formula": "Na2Pb3PaSe6", "space_group": "C2/m", "property": "magnetic ordering temperature, exchange couplings and magnons", "method": {"name": "r²SCAN+rVV10 fit to collinear orders' energies, with a classical Monte Carlo", "program": "The DFT code and UppASD 6.0.2", "known_error": "Our tests had too few crystals with such spins to give its error."}, "notes": ["These values belong to the calculated collinear order, which may well not be the real one, and another order would have others.", "The couplings are from the energies of collinear orders, with the relaxed crystal held. 10 runs were made, in cells of up to 24 atoms. The k-meshes have 30 to 32 points.", "The Curie–Weiss temperature is much rougher than an ordering temperature, and can have the wrong sign where couplings compete.", "With the same couplings, quantum spins S would have mean-field and Curie–Weiss temperatures (S + 1)/S times as large as these classical ones.", "The remaining notes are on the crystal's structure and ground state.", "Few compounds of Pa have been made, so a missing competing phase is likelier than usual.", "A partly filled 5f shell has several states in r²SCAN, and a calculation can end in one that is up to 0.1 eV per atom above the lowest, with another gap and another ranking of the magnetic orders.", "r²SCAN puts the filled 5f levels of protactinium too high and the empty ones too low, so the real gap may be much wider than r²SCAN's.", "The ground state's two gaps alone don't show whether spin–orbit coupling has inverted the bands.", "With spin–orbit coupling a gap in r²SCAN+rVV10 is usually too narrow, unless the bands are inverted, so it needn't be nearer the real one than the gap without.", "r²SCAN+rVV10 can choose the wrong magnetic order, or give one to a crystal that really has none."], "caution": "Some of these results are doubtful; see the notes after them.", "structure": {"cell": {"a": 7.378, "b": 12.741, "c": 7.456, "beta": 108.88}, "sites": [["Na", "4g", 0, 0.1673, 0], ["Pb", "2c", 0, 0, 0.5], ["Pb", "4h", 0, 0.3341, 0.5], ["Pa", "2b", 0, 0.5, 0], ["Se", "4i", 0.2635, 0, 0.2442], ["Se", "8j", 0.2375, 0.3417, 0.2335]], "relaxed_in": "r²SCAN+rVV10", "starting_structure": "a calculated one from the Alexandria database"}, "values": {"curie_temperature_K": null}, "ground_state": {"method": "r²SCAN+rVV10", "program": "dft", "energy_above_hull_meV_per_atom": 11, "magnetic_order": "ferromagnetic", "kind_of_order_is_decided_in_this_method": false}, "notes_on_the_results": {"notes": ["The fit is too poor for any of the figures below to be given as a value. Such a misfit comes from couplings of more than two spins, from orbitals that are filled differently in different orders, or from longer couplings than could be fitted.", "They are fitted to E = −Σ J e·e over pairs of unit vectors, so a positive J favours parallel spins. There are 4 couplings, out to 8.6 Å, which take in those of longer bonds. Of the couplings, 3 are too small to tell from none, and taken as none. The fit misses the energies by 0.18 meV per spin, where those energies span 0.45 meV per spin. The spins are Pa 1.0 μB, by the orders' net moments. Spin–orbit coupling is left out, and the functional describes the f moments of Pa badly, so what follows may be far from the truth.", "The chief couplings in meV, each with the first atom's number of such neighbours: Pa–Pa +0.04 (4 at 7.36 Å).", "All of one atom's couplings add up to: Pa +0.18 meV.", "In the model this order is stable against every small turn, so no spiral, canting or other order lies lower.", "In a classical Monte Carlo (UppASD) it orders at 0.29 K, against 0.69 K in mean field. In one direction its order has next to no stiffness, since its layers or chains are hardly coupled or since couplings cancel, and a lone layer or chain of such spins never quite orders. So the Monte Carlo's figure is only an estimate: the temperature at which the order spreads across the finite sample that was simulated, or across one of its layers. Whether and where the real crystal orders would depend on its anisotropy and on quantum fluctuations, which are left out. The Curie–Weiss temperature is +0.69 K for these classical spins.", "Magnons, by UppASD's linear spin-wave theory without anisotropy: their band is 0.71 meV wide, and some spins twist almost freely, at least in one direction, so no stiffness is given for the long waves.", "The remaining notes are on the crystal's structure and ground state.", "The ground state's moments on protactinium are the spins alone, without the orbital moments that spin–orbit coupling brings. The real moments on protactinium, and their order, may be quite different, or they may vanish.", "The magnetic order is undecided, since the lowest states are too close to rank with confidence. The spins lie 7.4 Å or more apart and hardly couple, so they would be paramagnetic at all but the lowest temperatures.", "The gap depends on the order: in r²SCAN+rVV10 and on the same k-points, another state, with opposed spins and no net moment, has a gap that is 0.11 eV wider."]}, "run_times": {"this_property": ["r²SCAN+rVV10 single point, 10 runs (24 atoms, spin-polarised): from 21 s (30 k-points) to 45 s (32 k-points) on 16 vCPUs (Intel Xeon), summing to 5.0 min.", "UppASD, classical Heisenberg Monte Carlo temperature scan with the model's ground state and spin waves (1 spin and 2 couplings per cell, supercells of some thousands of spins): 21 s on 16 vCPUs (AMD EPYC).", "Together these used 86 vCPU-minutes."]}}